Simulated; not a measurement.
{"formula": "Sr4Nb5O15", "space_group": "C2/m", "property": "electric field gradients and quadrupole couplings", "method": {"name": "r²SCAN", "program": "dft", "known_error": "In our tests on 74 crystals, 83 quadrupole couplings of various elements lay typically 10% from the measured ones, and within 25% four times in five, though small ones can be far off."}, "notes": ["The gradients are for atoms at rest. Vzz is the tensor's principal value of largest size. A coupling is the size of eQVzz/h, for the isotope's tabulated quadrupole moment Q (Stone, IAEA, INDC(NDS)-0833, 2021). A site's number counts its element's sites in the structure's order."], "caution": "Some of these results are doubtful; see the notes after them.", "values": {"sites": {"Sr1": {"Vzz_1e21_V_per_m2": -0.91, "asymmetry": 0.25, "isotope": "87Sr", "quadrupole_coupling_size_MHz": 6.72, "highest_NQR_line_MHz": 1.11}, "Sr2": {"Vzz_1e21_V_per_m2": -0.74, "asymmetry": 0.21, "isotope": "87Sr", "quadrupole_coupling_size_MHz": 5.45, "highest_NQR_line_MHz": 0.905}, "Nb1": {"Vzz_1e21_V_per_m2": 4.09, "asymmetry": 0.29, "Vzz_axis": "at 60° to its shortest bond (to O)", "isotope": "93Nb", "quadrupole_coupling_size_MHz": 31.6, "highest_NQR_line_MHz": 5.24}, "Nb2": {"Vzz_1e21_V_per_m2": 2.45, "asymmetry": 0.35, "Vzz_axis": "at 55° to its shortest bond (to O)", "isotope": "93Nb", "quadrupole_coupling_size_MHz": 18.9, "highest_NQR_line_MHz": 3.12}, "Nb3": {"Vzz_1e21_V_per_m2": 2.34, "asymmetry": 0.67, "Vzz_axis": "along b", "isotope": "93Nb", "quadrupole_coupling_size_MHz": 18.1, "highest_NQR_line_MHz": 2.9}, "O1": {"Vzz_1e21_V_per_m2": 1.84, "asymmetry": 0.87, "isotope": "17O", "quadrupole_coupling_size_MHz": 1.14, "highest_NQR_line_MHz": 0.307}, "O2": {"Vzz_1e21_V_per_m2": 0.51, "asymmetry": 0.82, "isotope": "17O", "quadrupole_coupling_size_MHz": 0.314, "highest_NQR_line_MHz": 0.085}, "O3": {"Vzz_1e21_V_per_m2": -0.91, "asymmetry": 0.62, "isotope": "17O", "quadrupole_coupling_size_MHz": 0.564, "highest_NQR_line_MHz": 0.159}, "O4": {"Vzz_1e21_V_per_m2": 0.45, "asymmetry": 0.58, "isotope": "17O", "quadrupole_coupling_size_MHz": 0.281, "highest_NQR_line_MHz": 0.08}, "O5": {"Vzz_1e21_V_per_m2": -1.07, "asymmetry": 0.44, "isotope": "17O", "quadrupole_coupling_size_MHz": 0.664, "highest_NQR_line_MHz": 0.192}, "O6": {"Vzz_1e21_V_per_m2": -1.19, "asymmetry": 0.57, "isotope": "17O", "quadrupole_coupling_size_MHz": 0.736, "highest_NQR_line_MHz": 0.209}}}, "structure": {"cell": {"a": 16.985, "b": 5.665, "c": 6.941, "beta": 105.77}, "sites": [["Sr", "4i", 0.197, 0, 0.3015], ["Sr", "4i", 0.4023, 0, 0.1082], ["Nb", "2a", 0, 0, 0], ["Nb", "4i", 0.1984, 0, 0.7963], ["Nb", "4i", 0.4021, 0, 0.6005], ["O", "2d", 0, 0.5, 0.5], ["O", "4e", 0.25, 0.25, 0], ["O", "4i", 0.1024, 0, 0.9078], ["O", "4i", 0.3007, 0, 0.7038], ["O", "8j", 0.0514, 0.2561, 0.1923], ["O", "8j", 0.1549, 0.256, 0.601]], "relaxed_in": "r²SCAN", "starting_structure": "a calculated one from the Materials Project"}, "ground_state": {"method": "r²SCAN", "program": "dft", "energy_above_hull_meV_per_atom": 1, "magnetic_order": "none"}, "notes_on_the_results": {"notes": ["By Löwdin's projections, Nb1's d orbitals hold 3.24 electrons, and dxy + dx²−y² − (dxz + dyz)/2 − dz² is +0.08, with z along the axis of Vzz; Nb2's d orbitals hold 3.25 electrons, and dxy + dx²−y² − (dxz + dyz)/2 − dz² is +0.05, with z along the axis of Vzz; Nb3's d orbitals hold 3.24 electrons, and dxy + dx²−y² − (dxz + dyz)/2 − dz² is +0.04, with z along the axis of Vzz. These counts move charge from anions to cations, so they compare only between sites with like neighbours, and to about 0.03 electron. A positive imbalance makes Vzz more positive, but uneven p orbitals, which aren't counted, often outweigh it.", "At Sr1, Sr2, O1, O2, O3, O4, O5 and O6, a coarser mesh of k-points may change the gradient by up to a quarter, or by 0.04 × 10²¹ V/m² where it is small.", "Where the asymmetry is near 1, Vzz's sign and axis say little.", "The remaining notes are on the crystal's structure and ground state.", "The ground state's Fermi level lies about 0.8 eV above a gap of about 2.6 eV, with 3 electrons between them for every 24 atoms."]}, "run_times": {"this_property": ["r²SCAN single point with electric field gradients, 2 runs (24 atoms): 25 s (588 k-points) and 34 s (315 k-points) on 16 vCPUs.", "r²SCAN single point (24 atoms, 315 k-points): 27 s on 16 vCPUs (AMD EPYC).", "Together these used 23 vCPU-minutes."]}}